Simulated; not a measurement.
{"formula": "C9H4ClErN2O8", "space_group": "P-1", "property": "Bader charges", "method": {"name": "r²SCAN+rVV10, with Bader's analysis of the density", "program": "our DFT code", "known_error": "In our tests on ten compounds of lanthanides with 4f in the core, our DFT code's charge on the lanthanide was 0.03 to 0.08 e higher than VASP's, and no other element's differed by more."}, "notes": ["Sites are numbered by element in the order of the structure's list, and are given only where an element's atoms differ by 0.05 e or more.", "A Bader charge is not an oxidation state: in a salt it's usually smaller, and in an alloy it also counts how the atoms share the space.", "Our own script averages the atoms' charges, and gives any maximum of the density on a bond between two like atoms of a non-metal or metalloid to those atoms.", "The remaining notes are on the crystal's structure and ground state.", "Er is calculated as trivalent, with its 4f electrons held in the core, so their moment and levels are left out. Its PAW file is pslibrary's, regenerated with an added f projector that was set by agreement with VASP.", "The gap in r²SCAN+rVV10 is usually too narrow, but the 4f levels that are left out, above all Pr's and Tb's, can really lie inside a wide gap, and make the real one narrower still."], "values": {"mean_charges_e": {"Er": 2.33, "C": 0.6, "O": -1.17, "N": -1.28, "H": 0.21, "Cl": 3.39}, "charges_of_unlike_sites_e": {"C1": 1.73, "C2": -0.02, "C3": 0.0, "C4": 1.61, "C5": 0.02, "C6": 0.47, "C7": 0.04, "C8": 0.41, "C9": 1.11, "O1": -1.3, "O2": -1.32, "O3": -1.06, "O4": -1.28, "O5": -1.03, "O6": -1.25, "O7": -1.08, "O8": -1.07, "N1": -1.21, "N2": -1.34, "H1": 0.1, "H2": 0.12, "H3": 0.5, "H4": 0.12}, "mean_basin_volumes_Å3": {"Er": 12.3, "C": 8.2, "O": 15.0, "N": 15.1, "H": 5.6, "Cl": 5.2}}, "structure": {"cell": {"a": 6.908, "b": 7.951, "c": 11.172, "alpha": 101.61, "beta": 109.79, "gamma": 96.83}, "sites": [["Er", "2i", 0.1469, 0.3278, 0.0558], ["C", "2i", 0.0932, 1.0034, 0.1911], ["C", "2i", 0.1699, 0.9586, 0.3204], ["C", "2i", 0.2037, 0.0989, 0.4272], ["C", "2i", 0.1986, 0.6384, 0.2364], ["C", "2i", 0.2063, 0.791, 0.339], ["C", "2i", 0.269, 0.073, 0.5532], ["C", "2i", 0.2755, 0.7661, 0.466], ["C", "2i", 0.3038, 0.9062, 0.5697], ["C", "2i", 0.3847, 0.0972, 0.7592], ["O", "2i", 0.0714, 0.0893, 0.9009], ["O", "2i", 0.1278, 0.6314, 0.1112], ["O", "2i", 0.1697, 0.719, 0.9013], ["O", "2i", 0.1914, 0.1419, 0.183], ["O", "2i", 0.1943, 0.5433, 0.7117], ["O", "2i", 0.2607, 0.5052, 0.2672], ["O", "2i", 0.2908, 0.4527, 0.9104], ["O", "2i", 0.5, 0.6982, 0.8936], ["N", "2i", 0.3198, 0.1895, 0.6736], ["N", "2i", 0.3758, 0.9265, 0.7032], ["H", "2i", 0.1813, 0.2267, 0.4118], ["H", "2i", 0.3103, 0.6408, 0.48], ["H", "2i", 0.4452, 0.8419, 0.7516], ["H", "2i", 0.4402, 0.1471, 0.8648], ["Cl", "2i", 0.2837, 0.5985, 0.8504]], "relaxed_in": "r²SCAN+rVV10", "starting_structure": "a measured one from the Crystallography Open Database"}, "ground_state": {"method": "r²SCAN+rVV10", "program": "our DFT code", "energy_above_hull_meV_per_atom": 513, "magnetic_order_without_4f_moments": "none"}, "notes_on_the_results": {"notes": ["The basins leave out 5% of the cell, where the density is under 0.001 electrons per bohr³."]}, "run_times": {"this_property": ["Our DFT code, r²SCAN+rVV10 single point with Bader charges (50 atoms, 72 k-points): 53 s on 16 vCPUs (AMD EPYC)."]}}